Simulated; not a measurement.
{"formula": "C16H11MnN4O3", "space_group": "P-1", "property": "magnetic ground state among collinear orders", "method": {"name": "r²SCAN+rVV10", "program": "dft", "known_error": "On insulators without a U in our tests, it told rightly whether a magnet has a net moment or is an antiferromagnet in 124 of 135, missed measured ordered moments by 0.4 μB on average, and gave an order to 9 of 22 that really have none. Its competing phases and elements may have used any of our builds. Put on one zero, their energies agreed within 0.13 meV per atom in nine of ten, but about one magnetic run in fifty ended in another state."}, "notes": ["In a crystal of molecules, the gap in r²SCAN+rVV10 was typically 35 to 45% narrower than by G₀W₀ in our tests."], "values": {"magnetic_order": "none", "kind_of_order_is_decided_in_this_method": true, "net_moment_μB_per_formula_unit": 0.0}, "structure": {"cell": {"a": 5.76, "b": 9.537, "c": 13.571, "alpha": 105.28, "beta": 95.23, "gamma": 102.67}, "sites": [["Mn", "2i", 0.2291, 0.2938, 0.0959], ["C", "2i", 0.0008, 0.3186, 0.2135], ["C", "2i", 0.0421, 0.3227, -0.0044], ["C", "2i", 0.0685, 0.8311, 0.8542], ["C", "2i", 0.1282, 0.1032, 0.152], ["C", "2i", 0.2411, 0.3415, 0.2615], ["C", "2i", 0.2846, 0.9339, 0.3466], ["C", "2i", 0.2823, 0.5732, 0.4032], ["C", "2i", 0.2879, 0.8345, 0.5875], ["C", "2i", 0.2954, 0.0655, 0.4254], ["C", "2i", 0.2994, 0.9646, 0.6658], ["C", "2i", 0.3236, 0.2109, 0.2235], ["C", "2i", 0.3861, 0.1972, 0.0064], ["C", "2i", 0.439, 0.4686, 0.1146], ["C", "2i", 0.4825, 0.6834, 0.4597], ["C", "2i", 0.4909, 0.9206, 0.3011], ["C", "2i", 0.4931, 0.8196, 0.5418], ["O", "2i", 0.0795, 0.6602, 0.0703], ["O", "2i", 0.4229, 0.4174, 0.87], ["O", "2i", 0.4877, 0.1302, 0.9495], ["N", "2i", 0.0739, 0.8223, 0.3116], ["N", "2i", 0.3189, 0.3563, 0.5752], ["N", "2i", 0.3721, 0.473, 0.3374], ["N", "2i", 0.3843, 0.483, 0.6488], ["H", "2i", 0.044, 0.1924, 0.639], ["H", "2i", 0.0832, 0.7262, 0.2608], ["H", "2i", 0.1105, 0.6028, 0.7715], ["H", "2i", 0.0917, 0.5586, 0.4045], ["H", "2i", 0.1319, -0.0095, 0.1104], ["H", "2i", 0.1221, 0.7461, 0.5621], ["H", "2i", 0.138, 0.0775, 0.4616], ["H", "2i", 0.1423, 0.9781, 0.7017], ["H", "2i", 0.2418, 0.8847, 0.9016], ["H", "2i", 0.4967, 0.1951, 0.2484], ["H", "2i", 0.4858, 0.8196, 0.2401]], "relaxed_in": "r²SCAN+rVV10", "starting_structure": "a measured one from the Crystallography Open Database"}, "ground_state": {"method": "r²SCAN+rVV10", "program": "dft", "energy_above_hull_meV_per_atom": 294}, "notes_on_the_results": {"notes": ["Its volume ends 5% smaller than in the measured structure from which it began. The calculation leaves out thermal and zero-point expansion.", "No moments survive from a start with parallel spins."]}}